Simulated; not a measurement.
{"formula": "Li7O2Br3", "space_group": "I4/mmm", "property": "lattice thermal conductivity", "of": {"temperature_K": 600}, "method": {"name": "the phonons' Boltzmann equation with three-phonon, four-phonon and isotope scattering, and wave-like tunnelling between branches, on forces from r²SCAN", "program": "The DFT code, phono3py 4.13 and FourPhonon 1.3, with our own scripts for the force constants", "known_error": "In our tests near 300 K, some in PBEsol, crystals that were too anharmonic for this method or had imaginary modes came out at 0.3 to 4 times the measured value."}, "notes": ["The crystal is taken as perfectly ordered, and any mixing of its elements on one kind of site, as in a solid solution, would usually lower the conductivity, and greatly if their masses differ widely.", "An element's sites are numbered in the order in which the structure lists them.", "Wavevectors q are in the reciprocal axes of the conventional cell.", "The remaining notes are on the crystal's structure and ground state.", "The gap in r²SCAN is typically 20 to 30% too narrow, by our tests."], "caution": "Some of these results are doubtful; see the notes after them.", "structure": {"cell": {"a": 3.931, "c": 21.619}, "sites": [["Li", "2a", 0, 0, 0], ["Li", "4e", 0, 0, 0.1785], ["Li", "8g", 0, 0.5, 0.0923], ["O", "4e", 0, 0, 0.0912], ["Br", "2b", 0, 0, 0.5], ["Br", "4e", 0, 0, 0.3119]], "relaxed_in": "r²SCAN", "starting_structure": "a calculated one from the Materials Project"}, "values": {"conductivity_W_per_m_K": null}, "ground_state": {"method": "r²SCAN", "program": "dft", "energy_above_hull_meV_per_atom": 23, "magnetic_order": "none"}, "notes_on_the_results": {"notes": ["The conductivity isn't settled, since at 600 K the calculated widths of its phonons are on average 17.9% of their frequencies, counting none as over 100%, and we trust this perturbation theory only up to 8%. Without four-phonon scattering, whose calculated rates are unsure once they are so high, the mean width would be 9.3%. The fitted force constants give no imaginary phonon.", "The solution itself came to 1.35 W/(m K), as a mean over directions. That and the figures below may be far off, and count as no values. In our tests, crystals that were too anharmonic mostly came out at 0.4 to 0.9 times their measured conductivities, but CuI at 4 times. The force constants were fitted to the forces in 76 randomly displaced supercells, with Born charges found by perturbation theory with r²SCAN.", "By direction, the solution came to 1.51 W/(m K) in the plane of a and b, and 1.02 along c.", "The heat capacity is 2.84 MJ/(m³ K). In displacements as large as classical thermal motion's, the cubic forces are 25% of the harmonic ones. The strongest bonds set that figure, which says little of a loosely held atom. Over all the modes, most of which carry little heat, the phonons' widths are on average 17.9% of their frequencies, and would be 9.3% without four-phonon scattering. Four-phonon collisions make 29% of the scattering of those that carry the heat.", "Half of the heat is carried by phonons below 65 cm⁻¹, and nine tenths below 380, in a spectrum that reaches 614. Half is carried by free paths of over 3.3 nm, in modes that hold 1.4% of the heat capacity. Half is carried by phonons that are faster than 2.7 km/s, and half by those that live longer than 1.3 ps. These medians follow whichever modes still carry the heat, so more scattering can raise them.", "By frequency, in steps of 50 cm⁻¹ from zero, the shares of the heat are 40, 23, 4, 3, 4, 6, 8, 3 and 4%, with 5% above 450. By branch, counted from the lowest at each wavevector, the first 6 carry 17, 19, 17, 4, 4 and 2%, and the other 30 together 38%.", "These are the 8 modes with the largest shares of the heat on this mesh of 726 wavevectors, each with its number of equivalent wavevectors, its frequency, speed and lifetime, and their joint share: branch 3 at q = (1/11, 0, 1/3), ×8, 45 cm⁻¹, 4.5 km/s, 4.5 ps, 5.4%; branch 3 at q = (1/11, 0, 0), ×4, 38 cm⁻¹, 4.7 km/s, 5.7 ps, 4.5%; branch 1 at q = (1/11, 0, 0), ×4, 24 cm⁻¹, 3.1 km/s, 7.4 ps, 2.6%; branch 2 at q = (1/11, 0, 1/3), ×8, 30 cm⁻¹, 3.1 km/s, 4.2 ps, 2.3%; branch 2 at q = (1/11, 0, 0), ×4, 26 cm⁻¹, 3.2 km/s, 6.1 ps, 2.3%; branch 3 at q = (0, 0, 1/3), ×2, 21 cm⁻¹, 3.9 km/s, 11 ps, 1.8%; branch 1 at q = (1/11, 0, 1/3), ×8, 24 cm⁻¹, 2.6 km/s, 4.7 ps, 1.8%; branch 1 at q = (0, 0, 1/3), ×2, 16 cm⁻¹, 3.0 km/s, 19 ps, 1.7%. The modes nearest Γ also stand for the longer waves that the mesh misses, so their shares, and those of the lowest frequencies, depend on the mesh. The four-phonon rates are sampled at random, so the lifetime and share of a mode that is scattered mostly that way can be far off.", "It would be 29% higher without four-phonon scattering, the same with one isotope of each element, and the same by relaxation times, which treat every collision as resisting the flow. Tunnelling between modes gives 41% of it, or 0.56 W/(m K), which is left out of the shares of the heat above. Our own correction for the longest sound waves, which phono3py's mesh samples poorly, gives 7% of the conductivity. In grains of 100 nm, whose walls scatter every phonon, it is 1.28 W/(m K), or 95% as much. That includes 0.56 W/(m K) of tunnelling, which was calculated again with the walls' scattering added to the modes' widths. Of the heat in those grains, tunnelling aside, half is carried below 72 cm⁻¹ and nine tenths below 398, and the lowest three branches carry 49%. With tunnelling, the conductivity within such a grain is 1.44 W/(m K) along a, 1.44 along b and 0.95 along c. Tunnelling isn't calculated again for the mean values without four-phonon scattering and with one isotope of each element, but is held at 0.56 W/(m K).", "By the fitted force constants, the lowest optical mode at Γ is 76 cm⁻¹, moving the atoms mostly perpendicular to c, with 91% of its kinetic energy on Br (91% on Br2); and the lowest mode of the waves that double the cell, at the zone-boundary point q = (0, 0, 1), is 39 cm⁻¹, moving the atoms mostly perpendicular to c, with 71% of its kinetic energy on Br (40% on Br1 and 31% on Br2), 18% on Li (11% on Li3) and 11% on O. Under 40 cm⁻¹ the fit can be off by tens of cm⁻¹, and can hide a weak instability. A mode can be low because its atoms are heavy, so these shares needn't show which atom is held most loosely.", "At 600 K its phonons are strongly damped. Heat then also shifts their frequencies, which is left out, and can change the value by a third or more.", "A separate calculation of its harmonic spectrum, by frozen waves, found no imaginary mode at its own wavevectors."]}, "run_times": {"this_property": ["Drawing of randomly displaced supercells: 1 s on 4 vCPUs (Intel Xeon).", "r²SCAN single point, 42 runs: from 10 s (48 atoms, 6 k-points) to 23 s (48 atoms, 2×2×2 k-mesh) on 4 vCPUs, summing to 10 min.", "r²SCAN single point, 38 runs: from 5 s to 11 s (both of those: 60 atoms, 8 k-points) on 16 vCPUs, summing to 4.8 min.", "r²SCAN DFPT permittivity and Born charges with their ground state (12 atoms, 64 k-points, further k-points of its own for the field's response): 16 s on 4 vCPUs (AMD EPYC).", "phono3py and FourPhonon, phonon Boltzmann transport with three-phonon scattering and randomly sampled four-phonon processes, after a fit of force constants to given forces (12 atoms, 726 three-phonon q-points): 3.8 min on 16 vCPUs (AMD EPYC).", "Together these used 3.0 vCPU-hours."]}}